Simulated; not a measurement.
{"material": "amorphous SiO₂/largely crystalline HfO₂ with an oxide layer of 50% P and 50% Yb, at 3.6×10¹⁴ cations/cm²", "family": "thinner and thicker dipole layers between amorphous silica and largely crystalline hafnia", "design": {"dopant": "P", "codopant": "Yb", "share": 50, "cations": 4}, "added_cations_1e14_per_cm2": {"P": 1.81, "Yb": 1.81}, "method": "Learned potentials made this structure. NEP89 quenched the two films, and PET-MAD relaxed them, and then, with every mass set to 25 u, melted the middle of the stack at 5000 K, held it at 3200 K for 4.5 ps, cooled it to 1400 K in 9 ps and then to 100 K, and relaxed it. r²SCAN in VASP at 420 eV (PAW, Γ point, dipole correction) then relaxed it for up to 12 steps, towards 0.12 eV/Å. Atoms tagged 0 stayed where the potentials put them, and those tagged 2 moved as one body. A threshold shift is the vacuum step of a blank, which is the same stack with a layer of HfO₂, less this stack's. The learned potential is poor for open 4f shells, so it melted Lu in place of Yb, and only the DFT relaxation tells the two apart. There Yb is trivalent, with its 4f electrons held in the core, so their levels are left out of the gap. In trials with P alone, at eight cations a cell, no chain of bonds joined the silica to the hafnia in 3 of 16 cells. The shift of such a cell is that of two separate faces with the oxide between them, and not of a bonded gate stack. Our DFT code has no PAW file of Eu, Gd or Yb with 4f in the core, so VASP calculated these cells. The undoped ones are our DFT code's. The blank's layer has as many cations as this one. What HSE06 adds to the blank is taken from a blank with eight. No cell was tested for whether bonds still join the silica to the hafnia.", "check_against_measurements": "At this dose the method failed its check. With La, Al and Y, mean shifts from the blank were 0.165 V off, where predicting no shift gives 0.166, though the three came out in the measured order. From the stack with no layer, which wasn't the check's zero, they were 0.05 V off. The measured values were interpolated or scaled from other doses, and the other elements and quantities are unchecked at this one. No measured shift was compared for P. No measured shift was compared for Yb.", "limits": "There is no silicon channel, gate metal or fixed charge, and the layer was put at the interface by hand. The potentials have no explicit long-range electrostatics. PET-MAD's energies favour large dipoles more than r²SCAN's do, so it probably exaggerates differences between layers. The slab's free faces can set its gap. The melt's height is fixed by an assumed volume for each oxide, which the added thickness mostly repeats.", "note": "This is one small glass. Its step scatters from glass to glass by 0.6 to 1.2 V, depending on the layer, so only the mean of many is a prediction. A state's shares are of its weight inside VASP's PAW spheres, and another division would give other shares.", "zero_of_the_shifts": "The blank only adds HfO₂ to HfO₂, which should shift nothing, yet its vacuum step lies 0.21 ± 0.05 V from that of the stack with no layer, for an unknown cause. So the zero of these shifts is unsure by about that much, and those from the blank were mostly more negative than the measured ones. This layer's mean shift is negative from the blank and positive from the stack with no layer, so the calculation doesn't show which way it moves a threshold.", "threshold_shift_of_all_cells_V": {"mean": -0.205, "standard_error": 0.078, "cells": 126, "mean_from_the_stack_with_no_layer": 0.014}, "r2SCAN": {"vacuum_step_hafnia_less_silica_eV": -0.92, "slab_gap_eV": 4.187, "highest_filled_state_shares": {"O": 0.93, "Si": 0.0, "Hf": 0.07, "P": 0.0, "Yb": 0.0}, "lowest_empty_state_shares": {"O": 0.15, "Si": 0.01, "Hf": 0.61, "P": 0.0, "Yb": 0.22}, "threshold_shift_V": -0.527, "largest_force_left_eV_per_angstrom": 0.091, "dopants": {"P": {"effective_coordination_number": 3.97, "oxygen_bond_angstrom": 1.533, "share_of_its_oxygens_on_Si": 0.12, "share_of_its_oxygens_on_Hf": 0.62}, "Yb": {"effective_coordination_number": 4.89, "oxygen_bond_angstrom": 2.202, "share_of_its_oxygens_on_Si": 0.4, "share_of_its_oxygens_on_Hf": 0.5}}, "Si_O_Si_bridges": 45, "oxygens_on_one_Si": 6, "O_O_bonds": 0}, "structure_from_the_learned_potentials": {"cell_angstrom": [10.5, 10.5, 28.0], "elements": "O Si O O O O Si O O O Si O O Si O O Si Si Si O O Si O O O Si Si O Si O O O Si O O Si Si O O Si O Si O Si O O O O Si Si O O Si O O Si O O Si O O O O O O O Si O O O Si O O O Hf O O O O O Hf O O Hf O O Hf O O O Hf O O O Hf O O O Hf O Hf O O O O O O O O O O O Hf O O Hf Hf Hf O O Hf O O Hf Hf Hf Hf Hf Hf Hf O O O Hf Hf Hf O O O O O O Hf O P Yb O O Yb O O O P O O O", "tags": "010010001011001101110100101100110100100110001000000100100001011101101111112212221112112212212112212111222112122222112122222121222111111121111212111111111111", "positions_angstrom": [[7.891, 5.193, 6.339], [9.25, 1.742, 10.475], [6.822, 0.282, 8.068], [1.609, 0.13, 8.019], [2.188, 1.168, 10.134], [0.536, 1.276, 5.898], [8.693, 3.921, 7.003], [8.406, 7.182, 8.04], [3.687, 7.187, 13.002], [0.491, 7.145, 7.932], [9.013, 4.584, 10.124], [7.784, 1.855, 9.86], [2.058, 3.404, 5.389], [9.74, 7.282, 8.979], [9.757, 6.05, 10.098], [7.136, 9.256, 10.065], [4.563, 2.6, 8.277], [3.881, 8.254, 11.798], [3.578, 4.079, 10.818], [7.524, 4.658, 10.69], [5.439, 8.671, 7.772], [8.614, 9.341, 10.794], [3.94, 5.146, 5.25], [1.858, 6.798, 5.659], [3.038, 5.266, 9.822], [4.308, 0.776, 5.949], [6.147, 5.457, 10.72], [2.867, 9.492, 11.433], [6.03, 9.64, 8.922], [7.02, 7.79, 5.866], [5.089, 9.232, 12.643], [4.391, 1.106, 11.783], [7.302, 1.797, 8.335], [9.701, 8.695, 9.758], [4.41, 7.724, 5.504], [0.564, 7.515, 6.336], [7.703, 7.108, 12.63], [9.622, 7.086, 5.708], [4.414, 2.258, 5.2], [3.486, 0.308, 10.659], [9.206, 0.312, 11.272], [1.221, 1.483, 8.821], [6.127, 2.892, 8.375], [3.434, 6.524, 5.986], [5.024, 4.56, 11.444], [3.928, 3.719, 7.323], [5.436, 10.142, 5.591], [4.317, 1.161, 7.54], [8.194, 6.815, 6.46], [3.628, 3.622, 5.734], [8.135, 2.38, 7.051], [2.712, 4.265, 15.442], [0.884, 2.815, 6.318], [3.536, 6.479, 7.596], [10.19, 1.476, 9.203], [1.424, 10.497, 6.397], [8.848, 4.271, 8.564], [2.868, 0.084, 5.661], [5.616, 8.594, 6.155], [9.655, 3.279, 10.953], [0.703, 9.109, 6.078], [6.484, 6.771, 11.619], [2.576, 3.965, 12.049], [4.698, 10.25, 9.685], [10.112, 3.799, 6.23], [3.953, 2.853, 9.761], [4.014, 6.369, 9.156], [1.507, 2.741, 7.834], [5.581, 5.868, 9.244], [8.556, 8.365, 12.076], [5.411, 0.379, 12.803], [4.049, 7.585, 10.298], [7.02, 7.582, 14.025], [8.397, 9.025, 17.492], [10.032, 0.626, 21.27], [8.284, 10.01, 20.984], [10.009, 1.416, 15.231], [6.532, 9.688, 22.795], [8.283, 7.286, 20.792], [8.279, 2.037, 20.784], [1.156, 2.638, 15.593], [7.677, 5.594, 15.852], [1.017, 3.559, 17.379], [4.781, 8.54, 22.373], [6.205, 7.72, 16.692], [4.979, 1.013, 14.277], [1.28, 8.542, 22.376], [1.28, 4.764, 20.986], [0.294, 4.126, 14.417], [4.781, 10.011, 20.981], [8.28, 3.287, 22.37], [6.522, 6.08, 19.109], [8.282, 4.761, 20.984], [4.927, 9.058, 18.403], [8.11, 2.144, 18.59], [3.032, 1.995, 22.74], [3.036, 7.246, 22.748], [9.838, 6.808, 15.783], [6.531, 5.875, 21.275], [6.549, 9.835, 15.418], [10.003, 10.392, 16.704], [6.499, 0.75, 19.079], [4.779, 4.763, 20.985], [6.528, 7.247, 22.743], [6.53, 1.995, 22.738], [2.974, 0.8, 19.178], [7.908, 2.916, 14.458], [4.777, 7.288, 20.788], [3.666, 9.663, 15.345], [4.779, 2.037, 20.784], [10.028, 1.994, 22.743], [1.28, 10.012, 20.983], [3.031, 0.626, 21.269], [1.278, 7.29, 20.794], [1.491, 7.12, 14.591], [6.792, 4.916, 17.524], [8.282, 8.54, 22.374], [4.847, 7.119, 18.631], [3.03, 9.688, 22.796], [1.278, 2.039, 20.786], [4.78, 3.287, 22.37], [10.033, 9.686, 22.799], [10.028, 7.244, 22.752], [1.411, 2.017, 18.679], [10.03, 5.877, 21.278], [2.796, 4.928, 17.391], [1.279, 3.29, 22.372], [6.533, 0.624, 21.268], [3.03, 5.878, 21.277], [7.95, 0.891, 14.685], [8.521, 3.945, 18.03], [3.171, 6.098, 19.106], [6.139, 3.116, 18.116], [8.846, 4.603, 14.534], [6.496, 9.807, 17.44], [4.655, 1.842, 18.676], [6.53, 4.436, 22.798], [9.056, 9.604, 15.028], [9.947, 1.142, 18.912], [3.236, 3.241, 18.484], [8.609, 5.819, 12.997], [10.03, 4.435, 22.8], [8.077, 7.894, 15.783], [3.029, 4.436, 22.8], [0.81, 7.323, 15.934], [5.052, 8.175, 14.686], [6.99, 0.604, 12.884], [1.222, 0.973, 17.024], [2.194, 5.259, 13.68], [4.665, 0.994, 16.747], [4.749, 5.547, 17.128], [2.772, 1.534, 15.071], [3.954, 0.65, 15.396], [7.99, 1.024, 16.864], [0.728, 8.774, 16.448], [1.533, 6.488, 16.994]]}, "structure_after_r2SCAN": {"cell_angstrom": [10.5, 10.5, 28.0], "elements": "O Si O O O O Si O O O Si O O Si O O Si Si Si O O Si O O O Si Si O Si O O O Si O O Si Si O O Si O Si O Si O O O O Si Si O O Si O O Si O O Si O O O O O O O Si O O O Si O O O Hf O O O O O Hf O O Hf O O Hf O O O Hf O O O Hf O O O Hf O Hf O O O O O O O O O O O Hf O O Hf Hf Hf O O Hf O O Hf Hf Hf Hf Hf Hf Hf O O O Hf Hf Hf O O O O O O Hf O P Yb O O Yb O O O P O O O", "tags": "010010001011001101110100101100110100100110001000000100100001011101101111112212221112112212212112212111222112122222112122222121222111111121111212111111111111", "positions_angstrom": [[7.891, 5.193, 6.339], [9.245, 1.731, 10.481], [6.822, 0.282, 8.068], [1.609, 0.13, 8.019], [2.157, 1.184, 10.128], [0.536, 1.276, 5.898], [8.693, 3.921, 7.003], [8.406, 7.182, 8.04], [3.487, 7.129, 12.9], [0.491, 7.145, 7.932], [8.996, 4.576, 10.126], [7.786, 1.853, 9.856], [2.058, 3.404, 5.389], [9.74, 7.282, 8.979], [9.742, 6.045, 10.103], [7.129, 9.251, 10.061], [4.563, 2.6, 8.277], [3.739, 8.202, 11.714], [3.536, 4.036, 10.809], [7.488, 4.614, 10.649], [5.439, 8.671, 7.772], [8.594, 9.328, 10.812], [3.94, 5.146, 5.25], [1.858, 6.798, 5.659], [2.988, 5.218, 9.807], [4.308, 0.776, 5.949], [6.105, 5.398, 10.673], [2.74, 9.434, 11.297], [6.03, 9.64, 8.922], [7.02, 7.79, 5.866], [4.911, 9.164, 12.585], [4.253, 1.065, 11.75], [7.302, 1.797, 8.335], [9.693, 8.685, 9.78], [4.41, 7.724, 5.504], [0.564, 7.515, 6.336], [7.566, 7.095, 12.574], [9.622, 7.086, 5.708], [4.414, 2.258, 5.2], [3.418, 0.26, 10.599], [9.177, 0.306, 11.294], [1.221, 1.483, 8.821], [6.127, 2.892, 8.375], [3.434, 6.524, 5.986], [4.979, 4.53, 11.435], [3.928, 3.719, 7.323], [5.436, 10.142, 5.591], [4.317, 1.161, 7.54], [8.194, 6.815, 6.46], [3.628, 3.622, 5.734], [8.135, 2.38, 7.051], [2.397, 4.141, 15.328], [0.884, 2.815, 6.318], [3.536, 6.479, 7.596], [10.188, 1.467, 9.207], [1.424, 10.497, 6.397], [8.848, 4.271, 8.564], [2.868, 0.084, 5.661], [5.616, 8.594, 6.155], [9.644, 3.273, 10.958], [0.703, 9.109, 6.078], [6.418, 6.769, 11.487], [2.501, 3.895, 12.009], [4.68, 10.224, 9.674], [10.112, 3.799, 6.23], [3.943, 2.826, 9.752], [3.974, 6.312, 9.14], [1.507, 2.741, 7.834], [5.525, 5.779, 9.2], [8.486, 8.332, 12.078], [5.242, 0.304, 12.761], [3.995, 7.548, 10.231], [6.786, 7.533, 13.926], [8.069, 8.949, 17.398], [9.613, 0.533, 21.083], [7.866, 9.917, 20.796], [9.704, 1.317, 15.108], [6.114, 9.595, 22.608], [7.864, 7.194, 20.604], [7.861, 1.944, 20.597], [0.857, 2.509, 15.429], [7.345, 5.546, 15.759], [0.644, 3.432, 17.193], [4.362, 8.448, 22.185], [5.887, 7.617, 16.58], [4.764, 0.943, 14.217], [0.862, 8.449, 22.189], [0.862, 4.671, 20.799], [0.016, 4.014, 14.267], [4.362, 9.918, 20.794], [7.862, 3.195, 22.183], [6.086, 5.955, 18.942], [7.863, 4.669, 20.796], [4.568, 8.961, 18.244], [7.7, 2.07, 18.431], [2.614, 1.902, 22.552], [2.617, 7.154, 22.561], [9.517, 6.694, 15.56], [6.113, 5.782, 21.088], [6.253, 9.711, 15.32], [9.674, 10.292, 16.615], [6.107, 0.67, 18.916], [4.36, 4.67, 20.797], [6.109, 7.154, 22.556], [6.112, 1.903, 22.55], [2.584, 0.71, 19.013], [7.656, 2.893, 14.425], [4.359, 7.195, 20.601], [3.393, 9.558, 15.139], [4.36, 1.944, 20.596], [9.609, 1.901, 22.555], [0.862, 9.919, 20.796], [2.612, 0.533, 21.082], [0.859, 7.197, 20.606], [1.283, 7.025, 14.566], [6.378, 4.822, 17.354], [7.864, 8.447, 22.187], [4.44, 7.03, 18.467], [2.611, 9.595, 22.609], [0.859, 1.946, 20.599], [4.361, 3.195, 22.182], [9.614, 9.594, 22.612], [9.61, 7.152, 22.565], [1.03, 1.912, 18.51], [9.612, 5.785, 21.09], [2.412, 4.814, 17.268], [0.861, 3.197, 22.185], [6.114, 0.532, 21.081], [2.611, 5.785, 21.089], [7.692, 0.858, 14.624], [8.101, 3.874, 17.895], [2.776, 5.986, 18.942], [5.736, 3.006, 17.896], [8.594, 4.579, 14.499], [6.147, 9.709, 17.314], [4.264, 1.739, 18.514], [6.112, 4.343, 22.61], [8.74, 9.536, 14.965], [9.557, 1.054, 18.716], [2.846, 3.129, 18.325], [8.423, 5.772, 12.952], [9.612, 4.342, 22.612], [7.764, 7.816, 15.714], [2.61, 4.343, 22.612], [0.474, 7.198, 15.84], [4.782, 8.043, 14.589], [6.815, 0.541, 12.813], [0.906, 0.857, 16.867], [1.877, 5.145, 13.588], [4.299, 0.86, 16.624], [4.336, 5.494, 16.951], [2.475, 1.406, 14.887], [3.66, 0.541, 15.244], [7.641, 0.94, 16.735], [0.352, 8.63, 16.378], [1.079, 6.315, 16.923]]}, "run_times": ["melt and quench of 2 cells with the learned potential PET-MAD, 64 runs (156 atoms): 1,892 to 5,159 s each on 4 vCPUs (AMD EPYC, Intel Xeon).", "r²SCAN relaxation in VASP, 128 runs (156 atoms): 728 to 9,802 s each on 16 vCPUs (AMD EPYC, Intel Xeon).", "HSE06 single point in VASP, 4 runs (156 atoms): 1,035 to 1,265 s each on 16 vCPUs (AMD EPYC, Intel Xeon)."]}